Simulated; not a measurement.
{"property": "XPS core-level shifts at a defect", "host": "wurtzite ZnO", "formula": "ZnO", "space_group": "P6_3mc", "defect": "Cu on a site of Zn next to Si on a site of Zn", "symbol": "Cu_Zn–Si_Zn(+1)", "charge": 1, "series": ["Core-level shifts of Si in wurtzite ZnO", "Core-level shifts of the host's atoms around a guest on a site of Zn next to Si on a site of Zn in wurtzite ZnO"], "method": "Every value is calculated by DFT, and not measured, in the plane-wave PAW program VASP 6.6.1. The cell has 140 sites, on a lattice from r²SCAN in our DFT code, with one mean-value k-point, a cutoff of 410 eV, a finer grid for the density than usual and the PAW files Cu, O, Si_GW and Zn. The start is the lowest state of this charge in an earlier search of many sites, shapes and spins, in r²SCAN and HSE06. Its relaxation is in the meta-GGA r²SCAN, as a closed shell. That state's bonds, charges and core levels are used to choose at most three atoms, within 5.5 Å of the defect. On that structure, r²SCAN, the screened hybrid HSE06 and the GGA PBEsol give each one's binding energy as the difference of two total energies (ΔSCF), without and with a whole core hole. Its electron leaves the cell, the valence electrons relax, and the atoms and the other core electrons are held. The hole has no spin, and there is no spin–orbit coupling. Such an energy holds a constant of the PAW file, so only its shift is given, from a reference in the same supercell. Our own code aligns each cell with the perfect one by its far atoms' core levels, and takes out the potential of a charged defect's images, as Kumagai and Oba's point charges (Phys. Rev. B 89, 195205) in the crystal's calculated static permittivity. Bader charges are from critic2, with the smooth valence density summed in the whole density's basins, so they can differ from all-electron ones. The warm-ups start from neutral atoms' density, which in a charged cell draws a harmless warning from VASP's mixer (BRMIX).", "definitions": "A positive shift is to a higher binding energy. It's that between two peaks of one sample, with one Fermi level, in the limit of few defects. A defect that moves the Fermi level also moves all the peaks together, which isn't counted. A charged defect's own potential is counted, with no screening by free carriers or by a nearby defect of the other sign. The initial-state part is from the Kohn–Sham core level in the ground state, and the screening part is the rest, which is negative where the electrons screen the hole better than at the reference. The final state is the one that an SCF with a closed shell reached, and there are no satellites, widths or intensities. Few atoms lie beside a dilute defect, so a shift doesn't show that its peak could be seen. A small v is a vacancy.", "lab_check": "This method missed its lab check, whose mark was a mean miss of 25%. On 36 shifts of a host's atom with one or two known bonds changed, r²SCAN's mean miss was 0.63 eV, or 56% of the measured shifts' mean size (59% in HSE06 and 52% in PBEsol). Of the 34 that were measured at 0.3 eV or more, it gave 33 the right sign and 1 almost no shift, but it gave the smaller shift of Si–H in silicon the wrong sign. All are lines of O, C, Si, Ge or As, so no metal's line was checked, and none was measured at a lone defect in a bulk crystal. They are of the same bond at a surface, at an interface or in a film, where its strain, screening and charge differ. Our shift was too large in 13 of the 14 where our defect was charged (mostly O–H), and too small in 15 of the 22 where it was neutral. On 6 shifts between two forms of a guest, mostly in heavily doped or implanted samples, r²SCAN's mean miss was 2.55 eV (89%), with every sign right. Most of that miss is from two shifts in SiO₂ between forms of opposite charge, which it made about 2.5 times too large.", "known_error": "In our tests in r²SCAN, a cell about twice as large moved 35 shifts at 16 charged defects by a mean 0.02 eV (1.5% of their mean size) and at most 0.08, and 12 shifts at 6 neutral ones by a mean 0.04 eV (6%) and at most 0.15, at a deep defect in silicon. A cutoff of 600 eV with harder PAW files for the light elements moved 20 shifts by a mean 0.01 eV (0.7%). Like atoms' core levels in the perfect cells differ by up to 0.04 eV, and mostly by under 0.01, so a shift of under 0.1 eV means little. Searching 61 defects again, with three times the random moves, found a lower state at 7 of their 183 stable charges (4%).", "notes": ["Cu's own line isn't given, as no lone form of Cu was calculated as its reference.", "In our tests on a few gas molecules, the frozen core of this PAW file for Si made Si 2p shifts about 10% larger than all-electron ΔSCF's in PySCF with bonds to F or Cl, and about 20% with bonds to O."], "lines": [{"line": "Si 2p", "atom": "Si1", "which": "the defect's own Si", "neighbours_in_r²SCAN": "4 O at 1.63 to 1.67 Å", "Bader_charge_in_r²SCAN_e": 3.19, "against": "the line of Si_Zn(+2) in the same crystal", "shift_eV": {"r²SCAN": -0.57, "HSE06": -0.6, "PBEsol": -0.54}, "agreement_between_methods": "The three methods agree on the sign. They span 0.06 eV, or 11% of their mean size.", "parts_in_r²SCAN_eV": {"initial_state": -0.57, "screening": 0.0}, "alignment_and_images_included_in_r²SCAN_eV": -0.35, "reference_sites_in_r²SCAN": [{"neighbours": "4 O at 1.66 to 1.67 Å", "Bader_charge_e": 3.19}]}, {"line": "O 1s", "atom": "O3", "which": "the O whose bonds the defect changes most, or one of several such, which is on or near a site of its own, 1.6 Å from the nearest part of the defect", "neighbours_in_r²SCAN": "1 Si at 1.63 Å and 2 Zn at 2.03 to 2.04 Å", "Bader_charge_in_r²SCAN_e": -1.5, "against": "the line of O in the perfect crystal", "shift_eV": {"r²SCAN": 1.18, "HSE06": 1.22, "PBEsol": 1.07}, "agreement_between_methods": "The three methods agree on the sign. They span 0.15 eV, or 13% of their mean size.", "parts_in_r²SCAN_eV": {"initial_state": 0.71, "screening": 0.47}, "alignment_and_images_included_in_r²SCAN_eV": 0.43, "reference_sites_in_r²SCAN": [{"neighbours": "4 Zn at 1.97 to 1.98 Å", "Bader_charge_e": -1.27}]}, {"line": "Zn 2p", "atom": "Zn10", "which": "the Zn whose bonds the defect changes most, or one of several such, which is on or near a site of its own, 2.7 Å from the nearest part of the defect", "neighbours_in_r²SCAN": "4 O at 1.98 to 2.00 Å and 1 Cu at 2.70 Å", "Bader_charge_in_r²SCAN_e": 1.26, "against": "the line of Zn in the perfect crystal", "shift_eV": {"r²SCAN": 0.22, "HSE06": 0.18, "PBEsol": 0.24}, "agreement_between_methods": "The three methods agree on the sign. They span 0.06 eV, or 28% of their mean size.", "parts_in_r²SCAN_eV": {"initial_state": 0.31, "screening": -0.09}, "alignment_and_images_included_in_r²SCAN_eV": 0.4, "reference_sites_in_r²SCAN": [{"neighbours": "4 O at 1.97 to 1.98 Å", "Bader_charge_e": 1.27}]}], "structure_in_r²SCAN": {"shape": "One Si lies on a 4-fold site of Zn, with 4 O at 1.63 to 1.67 Å. One Cu lies 0.56 Å from a 4-fold site of Zn, with 3 O at 1.89 to 2.18 Å and 1 Zn at 2.70 Å. Those two atoms are 3.76 Å apart.", "largest_force_eV_per_Å": 0.02, "triplet_above_the_closed_shell_at_this_structure_and_k_point_eV": 1.19, "nearest_and_most_shifted_atoms": {"columns": "atom, x, y and z (Å from the defect's middle), Bader charge (e), and initial-state shift (eV; O 1s, Si 2p and Zn 2p) from its own site in the perfect crystal, or for one of the defect's own atoms from its reference", "rows": ["Si1 1.871 0.047 -0.159 +3.19 -0.57", "Cu2 -1.871 -0.047 0.159 +0.68 –", "O3 0.603 -0.801 -0.730 -1.50 +0.71", "O4 1.855 1.625 -0.688 -1.49 +1.28", "O5 1.865 0.060 1.512 -1.49 +1.33", "O6 3.274 -0.705 -0.672 -1.49 +1.29", "O7 -3.151 -0.933 -0.906 -1.23 +0.15", "O8 -1.340 0.125 1.982 -1.24 +0.28", "O9 -1.424 1.882 -0.758 -1.25 -0.11", "Zn10 -3.013 -0.855 2.468 +1.26 +0.31", "Zn11 -4.657 0.073 -0.139 +1.27 +0.20", "Zn12 -3.029 -2.727 -0.141 +1.27 +0.20", "Zn13 -3.013 2.833 -0.146 +1.27 +0.13", "Zn14 -1.408 1.998 2.487 +1.28 +0.21", "Zn15 0.199 -0.835 -2.729 +1.29 +0.53", "Zn16 3.438 -0.850 -2.800 +1.28 +0.71", "Zn17 3.497 -0.888 2.448 +1.28 +0.76", "Zn18 3.426 -2.772 -0.146 +1.28 +0.76", "Zn19 1.835 1.963 2.455 +1.28 +0.75", "Zn20 3.480 2.862 -0.145 +1.28 +0.74", "Zn21 1.819 1.923 -2.812 +1.27 +0.72"]}, "references": {"Si_Zn(+2)": "One Si lies on a 4-fold site of Zn, with 4 O at 1.66 to 1.67 Å."}, "primitive_cell_Å": ["3.2354 0.0000 0.0000", "-1.6177 2.8020 0.0000", "0.0000 0.0000 5.2115"], "supercell_matrix": [[2, 4, -1], [1, -3, -1], [-4, -3, -1]], "nearest_image_Å": 12.4}, "run_times": ["r²SCAN relaxation in VASP, with core levels and a triplet's single point, 2 runs (140 atoms): 780 to 3,226 s each on 16 vCPUs (Intel Xeon).", "r²SCAN relaxation of the perfect cell in VASP, with core levels (140 atoms): 606 s on 16 vCPUs (AMD EPYC).", "r²SCAN single point in VASP, and its Bader charges in critic2, 3 runs (140 atoms): 509 to 1,038 s each on 16 vCPUs (AMD EPYC).", "r²SCAN single points without a core hole and with each, in VASP, from a semilocal warm-up, 4 runs (140 atoms): 648 to 2,058 s each on 16 vCPUs (AMD EPYC).", "HSE06 single point without a core hole, in VASP, from a semilocal warm-up, 3 runs (140 atoms): 999 to 3,187 s each on 16 vCPUs (AMD EPYC, Intel Xeon).", "HSE06 single point with a core hole, in VASP, from a semilocal warm-up, 6 runs (140 atoms): 1,057 to 3,010 s each on 16 vCPUs (AMD EPYC, Intel Xeon).", "PBEsol single points without a core hole and with each, in VASP, from a semilocal warm-up, 4 runs (140 atoms): 446 to 1,784 s each on 16 vCPUs (AMD EPYC).", "PBEsol single point without a core hole, in VASP, from a semilocal warm-up (140 atoms): 241 s on 16 vCPUs (AMD EPYC)."]}